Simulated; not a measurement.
{"formula": "Pb2CuCl6", "space_group": "P2_1/c", "property": "refractive index and optical absorption", "method": {"name": "r²SCAN+rVV10 by independent particles, moved to HSE06's gap, without excitons, local fields, phonons or spin–orbit coupling", "program": "dft", "known_error": "We have no test on magnets, and in our tests on 54 other crystals with direct gaps over 1.2 eV, it missed the refractive index measured below the gap by 3% on average."}, "notes": ["The onsets share the error of HSE06's gap. In our tests on 44 magnetic insulators of 3d metals, HSE06 missed the measured gap, mostly an edge of absorption, by 0.7 eV on average, and was usually too wide.", "Coordinates of k are in the reciprocal axes of the conventional cell.", "The remaining notes are on the crystal's structure and ground state.", "r²SCAN binds monovalent Cu in halides too weakly against divalent Cu and the metal, by 0.3 to 0.5 eV for each Cu atom in our tests against measurement. So it makes the real CuCl, CuBr and CuI unstable, and halides with less Cu too stable.", "Without a U, the gap in r²SCAN+rVV10 of a compound with moments on an open d shell can be several times too narrow.", "r²SCAN+rVV10 can choose the wrong magnetic order, or give one to a crystal that really has none."], "caution": "Some of these results are doubtful; see the notes after them.", "values": {"refractive_index_at_long_wavelengths": 2.07, "electronic_permittivity": 4.27, "refractive_index_at_589_nm": 2.14, "refractive_index_at_589_nm_by_polarisation": {"along b": 2.11, "at 9° from a": 2.12, "nearly perpendicular to the ab plane": 2.2}, "birefringence_at_long_wavelengths": 0.063, "birefringence_at_589_nm": 0.091, "abbe_number": null, "onset_of_direct_absorption_at_1_per_μm_eV": 2.72, "onset_above_band_gap_eV": 0.06, "onset_of_direct_absorption_at_10_per_μm_eV": 3.73, "direct_absorption_at_589_nm_per_μm": 0, "efficiency_of_an_ideal_solar_cell_0.5_μm_thick_by_direct_absorption_percent": 5.5}, "structure": {"cell": {"a": 6.25, "b": 7.783, "c": 10.886, "beta": 123.57}, "sites": [["Pb", "4e", 0.2705, 0.1075, 0.7305], ["Cu", "2a", 0, 0, 0], ["Cl", "4e", 0.1372, 0.0234, 0.242], ["Cl", "4e", 0.2215, 0.677, 0.052], ["Cl", "4e", 0.3605, 0.1519, 0.0483]], "relaxed_in": "r²SCAN+rVV10", "starting_structure": "a calculated one from the Alexandria database"}, "ground_state": {"method": "r²SCAN+rVV10", "program": "dft", "energy_above_hull_meV_per_atom": 13, "magnetic_order": "ferromagnetic", "kind_of_order_is_decided_in_this_method": false}, "notes_on_the_results": {"notes": ["Every transition is moved up by 1.58 eV, which makes the least direct gap 2.70 eV, as in HSE06. The band gap in HSE06 is 2.66 eV, and without phonons nothing is absorbed between the two.", "The transition across r²SCAN+rVV10's least direct gap, at a point near k = (0, 0.25, 0), is forbidden or nearly so: its Kane energy 2|p|²/m is under 0.01 eV. No transition at that point up to 3.0 eV higher has a mean Kane energy of 1 eV.", "The polarisations' onsets lie close together: their spread, from where one reaches 1 per μm to where all do, is 0.05 eV.", "Up to 10 eV, the mean ε₂, smoothed by 0.1 eV, has peaks of 0.44 at 2.8 eV, 1.2 at 3.8 eV and 7.8 at 7.0 eV.", "The mean index rises by 0.0803 from 656 to 486 nm, for an Abbe number of 14.2, which doesn't count, since the crystal absorbs at or near those wavelengths.", "Sunlight (AM1.5G) offers 4.4 mA/cm² above the band gap of 2.66 eV, of which a film 500 nm thick on a mirror, with no reflection at its front, absorbs 2.6. With only the radiative loss of a perfect absorber with that gap, a film's efficiency would be 5.5%. That is as uncertain as the absorption near the edge.", "The shift exceeds the gap that it corrects, so the strength of the absorption near the edge is uncertain. Where that absorption is strong, the index is uncertain too, even at long wavelengths. In a magnet one shift for all transitions is crude, and those within an ion's own shell, which colour many such crystals, are missing. If p, d or f levels of Pb form a band edge, spin–orbit coupling mixes them, which can brighten a weak or forbidden transition, though not one that parity forbids.", "The remaining notes are on the crystal's structure and ground state.", "The magnetic order is undecided, since the lowest states are too close to rank with confidence.", "The gap depends on the order: in r²SCAN+rVV10 and on the same k-points, another state, with opposed spins and no net moment, has a gap that is 0.06 eV wider."]}, "run_times": {"this_property": ["HSE06 single point with band energies (18 atoms, 24 k-points, bands at 7 k-points, spin-polarised): 3.1 min on 16 vCPUs (Intel Xeon).", "r²SCAN+rVV10 single point with independent-particle optics (18 atoms, 96 k-points, 24-point k-mesh for the optics, 171 bands, k·p interpolation between the k-points, spin-polarised): 71 s on 16 vCPUs (Intel Xeon).", "r²SCAN+rVV10 single point with independent-particle optics (18 atoms, 96 k-points, 1 k-point for the optics, 27 empty bands, spin-polarised): 1.7 min on 16 vCPUs (Intel Xeon).", "Together these used 95 vCPU-minutes."]}}